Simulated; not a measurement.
{"formula": "C9H8O2S", "space_group": "P2_1", "property": "relaxed structure and formation energy", "method": {"name": "r²SCAN+rVV10", "program": "dft", "known_error": "On molecular and organic crystals with hydrogen in our tests, none with a Hubbard U, it put 14 formation energies 0.1 eV per atom below their measured enthalpies, and made volumes 5% too small, on average. Its competing phases and elements may have used any of our builds. Put on one zero, their energies agreed within 0.13 meV per atom in nine of ten, but about one magnetic run in fifty ended in another state."}, "notes": ["The hull is built from a list of measured and predicted phases of these elements, in the same method. Most of those were relaxed by a learned potential and then loosely by DFT, which in a few left the potential's cell as it was.", "The formation energy leaves out zero-point energy, which matters with so much hydrogen.", "The cohesive energy is relative to free atoms, and not to free molecules.", "An organic compound can lie far above the hull and still keep, since its bonds change only over high barriers.", "The groups are judged by their atoms' distances, and leave out bonds to metals.", "A label such as C1 counts that element's sites, in the structure's order.", "The formation energy is relative to graphite, H₂ molecules, O₂ molecules and orthorhombic S₈.", "Our list of phases has no other structure of this formula, so none was compared.", "In a crystal of molecules, the gap in r²SCAN+rVV10 was typically 35 to 45% narrower than by G₀W₀ in our tests."], "values": {"formation_energy_eV_per_atom": -0.075, "energy_above_hull_meV_per_atom": 309, "cohesive_energy_eV_per_atom": 4.92, "band_gap_eV": 3.54, "gap_is_direct": false, "least_direct_gap_eV": 3.6, "density_g_per_cm3": 1.49, "volume_Å3_per_atom": 10.02, "magnetic_order": "none", "covalent_groups_of_non_metals_per_formula_unit": {"C9H8O2S": 1}, "dimensions_of_bonding": 0, "is_polar": true, "nearest_neighbours_Å": {"C–H": 1.07, "C–C": 1.21, "O–S": 1.45}, "neighbours": {"C1, C5, C6 and C8": "1 H at 1.08 Å and 2 C at 1.39 to 1.40 Å (C–C–C 120 to 121°)", "C2": "3 H at 1.09 Å and 1 S at 1.76 Å", "C3": "3 C (1 at 1.40, 1 at 1.41 and 1 at 1.42 Å)", "C4": "2 C at 1.39 and 1.41 Å (121° apart) and 1 S at 1.78 Å", "C7": "2 C at 1.21 and 1.42 Å (179° apart)", "C9": "1 H at 1.07 Å and 1 C at 1.21 Å", "H1, H2, H3, H4, H5, H6, H7 and H8": "1 C at 1.07 to 1.09 Å", "O1 and O2": "1 S at 1.45 Å", "S": "2 O at 1.45 Å (118° apart) and 2 C at 1.76 and 1.78 Å"}, "lowest_mixture_of_other_formulas": [{"formula": "C", "share_of_atoms": 0.4}, {"formula": "H2O", "space_group": "R-3", "share_of_atoms": 0.3, "formation_energy_eV_per_atom": -1.067, "structure_is_from": "the Materials Project"}, {"formula": "CH4", "space_group": "I-43m", "share_of_atoms": 0.25, "formation_energy_eV_per_atom": -0.258, "structure_is_from": "the Materials Project"}, {"formula": "S", "share_of_atoms": 0.05}], "energy_above_that_mixture_meV_per_atom": 309}, "measured": ["Measured at an unlisted temperature: a = 6.051 Å, b = 9.624 Å, c = 7.966 Å and β = 109.27° (Lehane et al., CrystEngComm, 2007; COD 7203059). The relaxed volume is 8.4% smaller. In the measured cell, the relaxed fractional coordinates put every atom but H within 0.15 Å of its measured place, and every H within 0.35 Å. A measured place of H is often rough, above all where it was found with X-rays, which hardly see H and put it too near the atom that it is bonded to.", "Measured: volume 10.95 Å³/atom (293 K, diffraction)."], "structure": {"cell": {"a": 5.947, "b": 9.203, "c": 7.728, "beta": 108.58}, "sites": [["C", "2a", 0.0356, 0, 0.4929], ["C", "2a", 0.0626, 0.7053, 0.1723], ["C", "2a", 0.1102, 0.1794, 0.2881], ["C", "2a", 0.1218, 0.6552, 0.8307], ["C", "2a", 0.1865, 0.0987, 0.4504], ["C", "2a", 0.1931, 0.4787, 0.6253], ["C", "2a", 0.2648, 0.283, 0.2508], ["C", "2a", 0.2714, 0.5558, 0.7881], ["C", "2a", 0.3977, 0.3716, 0.2215], ["H", "2a", 0.0778, 0.588, 0.1908], ["H", "2a", 0.0966, 0.9398, 0.62], ["H", "2a", 0.1214, 0.2374, 0.8922], ["H", "2a", 0.139, 0.7622, 0.3017], ["H", "2a", 0.3107, 0.4014, 0.5925], ["H", "2a", 0.3638, 0.1168, 0.5434], ["H", "2a", 0.4494, 0.54, 0.8808], ["H", "2a", 0.5075, 0.4513, 0.1879], ["O", "2a", 0.2045, 0.9093, 0.9926], ["O", "2a", 0.4765, 0.7051, 0.1268], ["S", "2a", 0.2369, 0.7559, 0.0362]], "relaxed_in": "r²SCAN+rVV10", "before_relaxation": {"source": "a measured one from the Crystallography Open Database", "space_group": "P2_1", "cell": {"a": 6.051, "b": 9.624, "c": 7.966, "beta": 109.27}, "sites": [["C", "2a", 0.0211, 0, 0.4833], ["C", "2a", 0.0467, 0.6982, 0.1551], ["C", "2a", 0.1005, 0.1728, 0.2899], ["C", "2a", 0.1237, 0.647, 0.8325], ["C", "2a", 0.1697, 0.0961, 0.4497], ["C", "2a", 0.1998, 0.476, 0.6388], ["C", "2a", 0.2584, 0.2739, 0.26], ["C", "2a", 0.2741, 0.5484, 0.797], ["C", "2a", 0.3906, 0.357, 0.2361], ["H", "2a", 0.0359, 0.5989, 0.1604], ["H", "2a", 0.0694, 0.9504, 0.5894], ["H", "2a", 0.1063, 0.2364, 0.9021], ["H", "2a", 0.1096, 0.7348, 0.2735], ["H", "2a", 0.2981, 0.4108, 0.6138], ["H", "2a", 0.3171, 0.1105, 0.5332], ["H", "2a", 0.4218, 0.5323, 0.8792], ["H", "2a", 0.4938, 0.4219, 0.2174], ["O", "2a", 0.2073, 0.8902, 0.9906], ["O", "2a", 0.4633, 0.6919, 0.129], ["S", "2a", 0.2311, 0.7429, 0.0339]]}}, "notes_on_the_results": {"notes": ["DFT reaches this structure both by itself and after a learned potential has taken the relaxation's first steps. No distortion of lower symmetry was looked for, except any that an order of spins or orbitals brings, so the crystal may be unstable against one.", "Its volume ends 8% smaller than in the measured structure from which it began. The calculation leaves out thermal and zero-point expansion.", "The strongest bonds, judged by their lengths, form separate C₉H₈O₂S groups, and the shortest contact between those is H–O at 2.31 Å. Between atoms other than H it is C–O at 3.21 Å.", "No moments survive from a start with parallel spins.", "The band gap is indirect, from the zone-boundary point k = (0, 0, 0.5) to the zone-boundary point k = (0.5, 0, −0.5). The least direct gap lies at the zone-boundary point k = (0.5, 0, −0.5). Here k is in the reciprocal axes of the conventional cell."]}, "run_times": {"relaxation_and_ground_state": ["The learned potential PET-MAD, first guess at the structure, which DFT may not use (40 atoms): 40 s on 4 vCPUs (AMD EPYC).", "r²SCAN+rVV10 single point, 2 runs (40 atoms, 20 k-points, spin-polarised): 13 to 14 s each on 16 vCPUs (AMD EPYC).", "r²SCAN+rVV10 relaxation, 3 runs (40 atoms): from 17 s (12 k-points, 9 steps) to 41 s (96 k-points, 2 steps) on 16 vCPUs, summing to 82 s.", "r²SCAN+rVV10 single point with band energies, 2 runs (40 atoms, 24 k-points): 13 s (bands at 20 k-points) and 14 s (bands at 77 k-points) on 16 vCPUs.", "Together these used 39 vCPU-minutes."]}}